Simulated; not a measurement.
{"material": "amorphous Ta₇₂Al₂₈ oxide", "nominal_atomic_percent": {"Al": 8.7, "O": 68.94, "Ta": 22.36}, "how_its_cells_were_made": "The learned potential PET-MAD-S 1.6 cooled 6 melts of about 103 atoms (starting temperature 4000 to 4300 K) at 88 to 95 K/ps, with its pressure corrected to DFT's, to 45% of their starting temperature, and then to 300 K in a few ps. VASP, in r²SCAN+rVV10 without spin, then relaxed each glass's atoms and volume at 0 K. Springs kept the hot anions from pairing. So fast a quench leaves more disorder than a real glass has, and the composition may really crystallise or unmix.", "cells": 6, "density": {"method": "The volume that VASP's r²SCAN+rVV10 gave after the learned potential's quench.", "known_error": "It was 4% from the measured density (root mean square) in 45 oxide glasses and dense films.", "g_per_cm3": 6.46}, "thermal_conductivity": {"method": "Calculated by the harmonic theory of Allen and Feldman, in r²SCAN+rVV10 without spin, by our plane-wave PAW DFT code. That relaxed each cell's atoms again at its volume, to 0.003 eV/Å, and found its force constants by perturbation theory, at 500 eV and Γ. They were interpolated to 4×4×4 wavevectors, with the long-ranged forces of the Born charges. A mode's diffusivity sums its couplings to the others by the heat flux, and we gave that sum's delta function a Gaussian's standard deviation of 1.1 meV, which is four spacings of the lower half of the modes. The modes have Bose–Einstein statistics, and the structure is frozen at every temperature. Anharmonicity, the long free paths of sound waves, any electrons' heat and a film's interfaces are left out.", "known_error": "It usually reads low, and it failed its check on films. For about 55 bulk oxide glasses at room temperature, it gave a median 0.8 of the measured value, and 0.65 to 1.1 for eight in ten. About a quarter of those were measured as diffusivities, which we multiplied by our own heat capacities. For 19 oxide and nitride films the median was 0.8 too, but that range was 0.5 to 1.6, and it predicted the changes between one laboratory's films no better than assuming none. In–Zn and In–Ga–Zn oxides read 0.45 to 0.75, and no oxide of Hf or Zr could be checked. Other temperatures are nearly unchecked, and the cold values can be much lower still, as Si₃N₄'s was at 100 K.", "numerical_tests": "In tests on three to fourteen oxide cells each, other k-points, a higher cutoff or HSE06 moved the value at 300 K by under 2%. Twice the atoms moved Al₂O₃'s by 2%, and SiO₂'s by −1 ± 8%. VASP's force constants, with our own sum, agreed within 3% in two cells.", "cautions": ["Some of these results are doubtful; see the notes after them."], "at_300_k_w_per_m_k": 0.654, "its_standard_error_over_the_cells": 0.02, "by_cell_at_300_k_w_per_m_k": {"1": 0.644, "2": 0.592, "3": 0.678, "4": 0.683, "5": 0.637, "6": 0.69}, "thermal_diffusivity_at_300_k_mm2_per_s": 0.305, "by_temperature_w_per_m_k": {"100 K": 0.337, "150 K": 0.455, "200 K": 0.541, "250 K": 0.605, "300 K": 0.654, "400 K": 0.72, "500 K": 0.76, "600 K": 0.785}, "notes_on_the_results": {"cautions": ["In cell 5, some interpolated modes away from Γ are imaginary, and are left out.", "In cell 5, halving or doubling the Gaussian changes the value at 100 K by 10%."]}}, "minimum_thermal_conductivity": {"method": "Cahill and Pohl's formula, for comparison, with the speeds of sound from Voigt's averages of VASP's r²SCAN+rVV10 elastic constants. For those a learned potential proposed how the ions follow a strain.", "known_error": "For about 75 oxides and nitrides, the value at 300 K was a median 1.0 times the measured one, and 0.7 to 1.6 for eight in ten. Such cells' Young's moduli average about a fifth under the measured ones, so the speeds are probably a tenth low.", "longitudinal_and_transverse_speeds_km_per_s": [4.23, 2.34], "at_300_k_w_per_m_k": 0.8, "at_high_temperature_w_per_m_k": 0.86}, "thermodynamics": {"method": "Our harmonic sums over the same r²SCAN+rVV10 modes of our DFT code, at constant volume.", "known_error": "They weren't checked against measurements. They leave out anharmonicity, expansion, the glass transition and the configurational entropy.", "heat_capacity_j_per_g_k": {"100 K": 0.138, "150 K": 0.205, "200 K": 0.259, "250 K": 0.3, "300 K": 0.332, "400 K": 0.375, "500 K": 0.401, "600 K": 0.418}, "vibrational_entropy_at_300_k_j_per_k_and_mole_of_atoms": 19.1, "zero_point_energy_mev_per_atom": 76.1}, "vibrations": {"method": "Our sums over the same harmonic r²SCAN+rVV10 modes and Allen–Feldman diffusivities of our DFT code, with the cells pooled. A participation ratio is 1 where all atoms share a mode's energy equally.", "known_error": "They weren't checked against measurements. In four cells of various glasses, VASP's wavenumbers agreed within about 5 cm⁻¹ (root mean square). So small a cell describes the lowest band poorly, and overstates a localised mode's participation ratio.", "columns": ["per cent of the modes", "their mean diffusivity in mm²/s", "per cent of the conductivity at 300 K", "their mean participation ratio at Γ", "per cent of the infrared intensity at Γ, by the Born charges of every cell"], "by_wavenumber_per_cm": {"0 to 100": [10.1, 0.513, 23.5, 0.22, 0.5], "100 to 200": [16.3, 0.328, 23.4, 0.35, 3.2], "200 to 300": [15.7, 0.314, 20.0, 0.4, 9.0], "300 to 400": [13.2, 0.277, 13.5, 0.36, 10.9], "400 to 500": [11.4, 0.175, 6.4, 0.25, 10.2], "500 to 600": [8.9, 0.156, 3.7, 0.19, 16.3], "600 to 700": [7.4, 0.214, 3.4, 0.17, 21.5], "700 to 800": [6.2, 0.269, 2.9, 0.2, 16.2], "800 to 900": [4.4, 0.318, 1.9, 0.19, 7.0], "900 to 1000": [5.0, 0.239, 1.2, 0.15, 4.3], "1000 to 1100": [1.3, 0.108, 0.1, 0.09, 0.8]}}, "dielectric_response": {"method": "Perturbation theory in r²SCAN+rVV10 by our DFT code, on a shifted 2×2×2 mesh, with the ions' part from the harmonic modes at Γ. One soft mode can dominate that part in a cell, so these are medians over every cell.", "known_error": "These weren't themselves checked against measurements. In 356 oxide cells both constants were a median 2% above those of a method in VASP, whose static constant erred by about 25% against measured oxides. That one was 1.6 to 1.8 times too high for five of nine films with much La or Zr, and only 0.4 to 0.6 of the four highest measured constants, those of Nb₂O₅, SrTa₂O₆, LaLuO₃ and a bismuth borate.", "electronic_dielectric_constant": 3.76, "static_dielectric_constant": 13.6, "mean_born_charges_e": {"Al": 3.26, "O": -2.29, "Ta": 5.78}}, "run_times": ["r²SCAN+rVV10 relaxation, perturbation theory with a field and Allen–Feldman sums in our DFT code, 6 runs (103 atoms): 581 to 650 s each on 16 vCPUs (AMD EPYC)."]}